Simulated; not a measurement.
{"formula": "LiMnCr2F8", "space_group": "Cmm2", "property": "magnetic ground state among collinear orders", "method": {"name": "r²SCAN+U (U = 1.7 eV on Mn and 1 eV on Cr)", "program": "dft", "known_error": "On oxides and halides with a U in our tests, it told rightly whether a magnet has a net moment or is an antiferromagnet in 158 of 184, missed measured ordered moments by 0.3 μB on average, and gave an order to 10 of 11 that really have none. Its competing phases and elements may have used any of our builds. Put on one zero, their energies agreed within 0.13 meV per atom in nine of ten, but about one magnetic run in fifty ended in another state."}, "notes": ["The moments are spins alone, and a site's is that within a sphere whose radius is about 0.4 of its atom's shortest bond.", "A label such as Cr1 counts that element's sites, in the structure's order.", "In our tests on five chlorides and bromides, the gap in r²SCAN with a U was up to 1.5 eV too narrow. We have tested no fluoride, whose gap may be several eV too narrow.", "With a U, an order of the d orbitals can distort a crystal far more than it really does."], "caution": "Some of these results are doubtful; see the notes after them.", "structure": {"cell": {"a": 6.527, "b": 6.736, "c": 6.441}, "sites": [["Li", "2a", 0, 0, 0], ["Mn", "2a", 0, 0, 0.4962], ["Cr", "2b", 0, 0.5, 0.2399], ["Cr", "2b", 0, 0.5, 0.7548], ["F", "4d", 0.2005, 0, 0.7514], ["F", "4d", 0.2074, 0, 0.2436], ["F", "4e", 0, 0.3081, 0.0235], ["F", "4e", 0, 0.3143, 0.4719]], "relaxed_in": "r²SCAN+U (U = 1.7 eV on Mn and 1 eV on Cr)", "starting_structure": "a calculated one from the Alexandria database"}, "values": {"magnetic_order": "ferrimagnetic", "kind_of_order_is_decided_in_this_method": true, "net_moment_μB_per_formula_unit": 2.0, "magnetisation_T": 0.16, "site_moments_μB": {"Mn": -4.25, "Cr1": 2.41, "Cr2": 3.1}, "list_of_orders_from_another_structure_or_filling": [{"order": "the ground state's order (spins opposed in none of the Cr–Cr pairs at 3.09 Å, all of the Cr–Mn pairs at 3.67 Å and all at 3.74 Å)", "energy_meV_per_magnetic_atom": -1.7}, {"order": "spins opposed in none of the Cr–Cr pairs at 3.09 Å, none of the Cr–Mn pairs at 3.67 Å and all at 3.74 Å", "energy_meV_per_magnetic_atom": -1.6}, {"order": "spins opposed in none of the Cr–Cr pairs at 3.09 Å, half of the Cr–Mn pairs at 3.67 Å and half at 3.74 Å", "energy_meV_per_magnetic_atom": -1.0}, {"order": "parallel spins", "energy_meV_per_magnetic_atom": 0}, {"order": "spins opposed in all of the Cr–Cr pairs at 3.09 Å, all of the Cr–Mn pairs at 3.67 Å and all at 3.74 Å", "energy_meV_per_magnetic_atom": 4.8}]}, "ground_state": {"method": "r²SCAN+U", "program": "dft", "energy_above_hull_meV_per_atom": 24}, "notes_on_the_results": {"notes": ["By their coarse meshes of k-points, the list's energies can be several meV off.", "The runs in the list of orders had another structure, spin state or filling of the orbitals than the ground state, so their energies don't measure the coupling of its spins.", "The crystal's relaxation began in space group Cmmm with 12 atoms in the primitive cell, and didn't keep that symmetry.", "The lowest calculated mixture of competing phases rests on the fitted energy of Cr, with which that metal's compounds are usually off by 0.1 eV for each of its atoms, and seldom by over 0.3. Alloys and other metal-rich compounds of Cr are left out in r²SCAN+U, and one of them might lower the mixture.", "Spins are parallel out to 3.32 Å, and opposed in all of the Cr1–Mn pairs at 3.66 Å and in all of the Cr2–Mn pairs at 3.66 Å.", "This is the lowest state found from 16 collinear starts. The list's distances and energies, per Mn or Cr atom, are from rougher runs with fewer k-points, on the structure to which parallel spins first relaxed. With the two compared states relaxed and with the full k-points, this state lies 1.4 meV per Mn or Cr atom below parallel spins. The list leaves out further states, from +0.4 up.", "Parallel spins gain 62 meV per Mn or Cr atom by a distortion that changes the crystal's symmetry, to which an opposed order led, and the comparison allows for that.", "The electrons with a U may settle in several states, and this is the lowest that a search found in this cell. The orbitals with a U have less symmetry than the starting structure, and the atoms were free to follow."]}}